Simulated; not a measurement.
{"formula": "Al5C3N", "space_group": "P6_3/mmc", "property": "Seebeck coefficient against doping and temperature", "of": {"carriers": "holes"}, "method": {"name": "Boltzmann equation at a constant relaxation time, on r²SCAN's bands with spin–orbit coupling", "program": "The DFT code and BoltzTraP2 26.3.1"}, "notes": ["BoltzTraP2 interpolated the bands from 78 k-points that symmetry leaves distinct, and misses further points near the edges by about 5 meV.", "Each mass is that of one parabolic band with as many holes and the same conductivity or Seebeck coefficient.", "The values without an axis are for grains of all orientations side by side.", "While one sign of carrier conducts, the coefficient depends on how the relaxation time changes with energy, and not on its length. The second set of values has scattering in proportion to the density of states, which in doped crystals missed measurements by more, nearly always falling short, and sometimes had the wrong sign.", "Doping only moves the Fermi level in the static crystal's bands, which is crude at 10²¹ per cm³. Phonon drag and polarons are left out, and whether the crystal can be so doped or so heated isn't calculated.", "The remaining notes are on the crystal's structure and ground state.", "A measured crystal that otherwise matches it is reported with a distortion to a lower symmetry, which the calculated one lacks.", "The gap in r²SCAN is typically 20 to 30% too narrow, by our tests."], "caution": "Some of these results are doubtful; see the notes after them.", "structure": {"cell": {"a": 3.328, "c": 20.806}, "sites": [["Al", "2c", "1/3", "2/3", 0.25], ["Al", "4e", 0, 0, 0.1541], ["Al", "4f", "1/3", "2/3", 0.0479], ["C", "2a", 0, 0, 0], ["C", "4f", "1/3", "2/3", 0.14], ["N", "2b", 0, 0, 0.25]], "relaxed_in": "r²SCAN", "starting_structure": "a measured one from the Crystallography Open Database"}, "values": {"net_doping_per_cm3": [1e+18, 1e+19, 1e+20, 1e+21], "seebeck_coefficient_microvolt_per_K": {"300 K": [642, 444, 250, 91], "600 K": [734, 536, 339, 158], "900 K": [786, 588, 391, 201]}, "seebeck_coefficient_with_scattering_by_density_of_states_microvolt_per_K": {"300 K": [590, 393, 206, 58], "600 K": [685, 487, 292, 122], "900 K": [741, 543, 346, 164]}, "seebeck_coefficient_by_axis_microvolt_per_K": {"a": {"300 K": [649, 451, 256, 93], "600 K": [738, 540, 343, 160], "900 K": [788, 590, 392, 201]}, "c": {"300 K": [600, 402, 207, 73], "600 K": [694, 496, 302, 142], "900 K": [769, 571, 376, 202]}}, "conductivity_over_relaxation_time_1e18_per_ohm_m_s": {"300 K": [0.014, 0.14, 1.4, 15], "600 K": [0.015, 0.15, 1.5, 15], "900 K": [0.015, 0.15, 1.5, 15]}, "conductivity_over_relaxation_time_by_axis_1e18_per_ohm_m_s": {"a": {"300 K": [0.018, 0.18, 1.9, 20], "600 K": [0.02, 0.2, 2.0, 21], "900 K": [0.02, 0.2, 2.1, 21]}, "c": {"300 K": [0.0061, 0.06, 0.57, 3.4], "600 K": [0.0044, 0.044, 0.43, 3.5], "900 K": [0.0039, 0.039, 0.38, 3.6]}}, "undoped_seebeck_coefficient_microvolt_per_K": {"900 K": -727}, "undoped_seebeck_coefficient_with_scattering_by_density_of_states_microvolt_per_K": {"900 K": -1018}, "undoped_seebeck_coefficient_by_axis_microvolt_per_K": {"a": {"900 K": -708}, "c": {"900 K": -849}}, "undoped_conductivity_over_relaxation_time_1e18_per_ohm_m_s": {"900 K": 0.00017}, "undoped_conductivity_over_relaxation_time_by_axis_1e18_per_ohm_m_s": {"a": {"900 K": 0.00022}, "c": {"900 K": 6.7e-05}}, "undoped_carriers_of_each_sign_per_cm3": {"900 K": 2000000000000000.0}, "fermi_level_below_the_valence_band_top_eV": {"300 K": [-0.12, -0.06, 0.0, 0.12], "600 K": [-0.31, -0.19, -0.06, 0.1], "900 K": [-0.51, -0.33, -0.15, 0.07]}, "conductivity_mass_in_electron_masses": {"300 K": [2.0, 2.0, 2.0, 1.9], "600 K": [1.9, 1.9, 1.9, 1.9], "900 K": [1.9, 1.9, 1.9, 1.9]}, "seebeck_mass_in_electron_masses": {"300 K": [3.2, 3.2, 3.1, 3.2], "600 K": [3.2, 3.2, 3.2, 3.3], "900 K": [3.2, 3.2, 3.2, 3.2]}, "highest_power_factor_over_relaxation_time_1e10_W_per_m_K2_s": {"300 K": 12, "600 K": 38, "900 K": 61}, "doping_at_that_power_factor_per_cm3": {"300 K": 1e+21, "600 K": 1e+21, "900 K": 1e+21}, "seebeck_coefficient_at_that_power_factor_microvolt_per_K": {"300 K": 91, "600 K": 158, "900 K": 201}, "with_a_coefficient_of_at_least_100_microvolt_per_K": {"highest_power_factor_over_relaxation_time_1e10_W_per_m_K2_s": {"300 K": 12}, "doping_at_that_power_factor_per_cm3": {"300 K": 5e+20}, "seebeck_coefficient_at_that_power_factor_microvolt_per_K": {"300 K": 133}}, "gap_of_these_bands_eV": 1.84}, "ground_state": {"method": "r²SCAN", "program": "dft", "energy_above_hull_meV_per_atom": 47, "magnetic_order": "none"}, "notes_on_the_results": {"notes": ["The bands have a gap of 1.84 eV, against a gap of 1.84 eV without spin–orbit coupling.", "Within 0.3 eV of their top, the valence bands have maxima at Γ (one valley, shared by 2 bands), at A (one valley, shared by 2 bands, 0.03 eV lower), at Γ (one valley, 0.11 eV lower), at A (one valley, shared by 2 bands, 0.15 eV lower) and further off at other points. Valleys with a barrier of under 15 meV between them count as one.", "In so long a cell, one of the valleys that are listed at Γ and A may be only another's fold along c.", "The undoped values hang on the gap, and the coefficient above all on the assumption that electrons and holes have the same relaxation time. At 900 K they hold only for a perfect crystal, since a real one's defects can outnumber so few carriers. At 900 K the coefficient can be tens of μV/K off, since the sums count no state over 18 kT from the Fermi level. At 300 and 600 K the gap is too wide for the sums to give them.", "The highest power factor is sought among the dopings of 10¹⁷ to 10²¹ per cm³ that give the coefficient the carriers' own sign, and leave the Fermi level within 0.5 eV of the gap. At 300, 600 and 900 K it is still rising at one of those limits. At 300 K its coefficient is under 100 μV/K in size, so the carriers' own conduction of heat would leave a poor thermoelectric.", "The remaining notes are on the crystal's structure and ground state.", "The crystal's relaxation began in space group P6_3mc with 18 atoms in the primitive cell, and ended within 0.03 Å of the higher symmetry of space group P6_3/mmc."], "on_the_method": {"known_error": "In our only tests with gaps over 1 eV in r²SCAN, on three oxides and TiCoSb, whose gaps reach 2.2 eV, it fell short of all 14 measured coefficients, typically by a third."}}, "run_times": {"this_property": ["r²SCAN+SOC single point with band energies, 3 runs (18 atoms, 98 k-points): from 15 s (bands at 32 k-points) to 22 s (bands at 57 k-points) on 16 vCPUs (AMD EPYC), summing to 52 s.", "BoltzTraP2, band interpolation and Boltzmann transport (18 atoms, 16 bands, 78 irreducible k-points): 6 s on 4 vCPUs (AMD EPYC).", "BoltzTraP2, band interpolation and search for valleys (18 atoms, 16 bands, 78 irreducible k-points): 4 s on 4 vCPUs (AMD EPYC).", "Together these used 15 vCPU-minutes."]}}